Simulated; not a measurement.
{"material": "amorphous Hf₀.₆Sc₀.₄O₁.₈ on 4H-SiC", "family": "amorphous insulators on GaN and silicon carbide", "design": {"channel": "4H-SiC", "host": "Hf", "guest": "Sc", "share": 0.4, "nitrogen": 0}, "what": "one cell of amorphous Hf₀.₆Sc₀.₄O₁.₈", "formula": "Hf21Sc14O63", "method": "Quenched from the melt with the learned potential PET-MAD, which also gave the vibrations, and relaxed with its cell in r²SCAN (our DFT code). The gap with vibrations is from one snapshot, so its difference from the gap at rest is noisy. A gap is at Γ. It passes over one filled level for every 20 anions, and up to as many empty ones that are spread over fewer than ten atoms. The optical permittivity is from r²SCAN in VASP.", "check_against_measurements": {"summary": "Barriers for holes were compared with 18 photoemission values from three groups, mostly of simple oxides on GaN. A change of insulator within one group's values was 0.63 eV off, against 1.03 eV for predicting no change, but among the metal oxides alone it was hardly better than predicting no change. Barriers for electrons failed the same check (1.6 eV off, no better than no change), and oxynitrides, the interface's own dipole and the other properties are unchecked.", "properties": {"barrier for holes": {"bar": "missed, with an error in a change of 0.63 eV, where 0.5 was allowed and predicting no change gives 1.03", "least_change_taken_as_resolved": "0.65 eV"}}, "failed": {"barrier for electrons": "an error in a change of 1.63 eV, against a bar of 0.50 and 1.60 for predicting no change"}}, "known_limit": "Against 12 measured cases on GaN and SiC, ten of this method's conduction edges were within about 0.8 eV, as often high as low. MgO's was about 3 eV too low, and that of an oxide of Al and Ti 1.5 eV too high. So a change in the barrier for electrons between insulators was no better than predicting none.", "caveats": ["By our own rule, a cell is partly crystallised if its cations' strongest Bragg peak is over half a perfect crystal's. Glassy ones have 0.15 to 0.4 of it, and some lie between.", "The hybrid's gaps of these glasses can miss those of real films by about 2 eV either way. Silica's is 9.9 eV against a measured 8.9 (Afanas'ev and Stesmans, 2000), and MgO's barriers on GaN are 2.3 eV for holes and 0.1 for electrons, against a measured 1.2 and 2.8 (Supardan and colleagues, 2019)."], "quench_ps": 14.7, "partly_crystallised": false, "density_g_cm3": 7.236, "optical_permittivity_zz": 4.148, "gap_ev": {"r2scan": 4.448, "hse06": 5.625, "dielectric_dependent_pbe0": 6.305, "dielectric_dependent_pbe0_with_vibrations": 6.138}, "cations": {"Hf": {"anions_around": 6.286, "median_bond_angstrom": 2.098}, "Sc": {"anions_around": 6.0, "median_bond_angstrom": 2.12}}, "largest_force_left_ev_angstrom": 0.036, "structure_from_learned_potential": {"lattice_angstrom": [[10.714, 0.0, 0.0], [0.0, 10.714, 0.0], [0.0, 0.0, 10.714]], "sites_fractional": [["Hf", 0.0729, 0.889, 0.7619], ["O", 0.7218, 0.1785, 0.3725], ["O", 0.8982, 0.8831, 0.1877], ["O", 0.5414, 0.5355, 0.9989], ["Hf", 0.0209, 0.0585, 0.0413], ["Sc", 0.0488, 0.2297, 0.7915], ["Sc", 0.9936, 0.4899, 0.3951], ["Hf", 0.7729, 0.0964, 0.7444], ["O", 0.228, 0.8044, 0.8396], ["O", 0.6706, 0.2259, 0.8443], ["O", 0.5067, 0.2512, 0.3032], ["Hf", 0.3593, 0.931, 0.9171], ["O", 0.9147, 0.189, 0.6587], ["O", 0.6411, 0.6976, 0.4998], ["O", 0.2728, 0.2857, 0.2865], ["Sc", 0.2574, 0.654, 0.3872], ["Hf", 0.7473, 0.8437, 0.5666], ["O", 0.788, 0.7134, 0.7013], ["Hf", 0.3989, 0.4584, 0.9076], ["Sc", 0.4881, 0.6063, 0.602], ["O", 0.3441, 0.3267, 0.0416], ["O", 0.7145, 0.7326, 0.9873], ["O", 0.8875, 0.929, 0.7028], ["O", 0.2188, 0.9892, 0.0233], ["Sc", 0.058, 0.9408, 0.4579], ["Hf", 0.7356, 0.5437, 0.0213], ["O", 0.3821, 0.0043, 0.2416], ["O", 0.6492, 0.9466, 0.4038], ["Sc", 0.668, 0.3743, 0.73], ["Hf", 0.2229, 0.4372, 0.1632], ["Hf", 0.2304, 0.8986, 0.1923], ["O", 0.562, 0.4619, 0.4646], ["O", 0.122, 0.5686, 0.2816], ["O", 0.1281, 0.7565, 0.0912], ["Hf", 0.8451, 0.2628, 0.4968], ["Hf", 0.4075, 0.3695, 0.4151], ["O", 0.4427, 0.7962, 0.0171], ["Hf", 0.7101, 0.5615, 0.3908], ["O", 0.0512, 0.347, 0.2211], ["O", 0.466, 0.7373, 0.7198], ["Hf", 0.1036, 0.2029, 0.3405], ["O", 0.6553, 0.9875, 0.6407], ["O", 0.3947, 0.7355, 0.4837], ["O", 0.3439, 0.7557, 0.2513], ["O", 0.4758, 0.0489, 0.0059], ["Sc", 0.6118, 0.8808, 0.058], ["Sc", 0.1739, 0.457, 0.6572], ["O", 0.7968, 0.4504, 0.5894], ["O", 0.7182, 0.978, 0.9093], ["O", 0.8173, 0.4009, 0.3562], ["O", 0.9429, 0.1117, 0.4], ["O", 0.2589, 0.5394, 0.808], ["Sc", 0.3552, 0.8477, 0.6317], ["O", 0.1801, 0.0939, 0.4777], ["Sc", 0.6762, 0.3201, 0.2407], ["Hf", 0.4258, 0.1743, 0.1429], ["O", 0.0189, 0.4186, 0.7704], ["O", 0.9816, 0.9124, 0.9317], ["O", 0.898, 0.5947, 0.0992], ["O", 0.0367, 0.3258, 0.4746], ["O", 0.7761, 0.4915, 0.8452], ["O", 0.3128, 0.5764, 0.0428], ["O", 0.0926, 0.2213, 0.985], ["O", 0.8922, 0.1509, 0.9015], ["O", 0.3753, 0.0061, 0.7468], ["Hf", 0.7271, 0.1502, 0.0149], ["O", 0.6383, 0.5261, 0.2185], ["Hf", 0.2889, 0.1251, 0.6265], ["Hf", 0.4697, 0.6412, 0.15], ["O", 0.2208, 0.2818, 0.7029], ["Hf", 0.8039, 0.0097, 0.2974], ["O", 0.5021, 0.4544, 0.7466], ["Hf", 0.9783, 0.7199, 0.2113], ["O", 0.8788, 0.8877, 0.4448], ["O", 0.8789, 0.6413, 0.3584], ["O", 0.3711, 0.5158, 0.2727], ["Sc", 0.5742, 0.104, 0.4994], ["O", 0.1541, 0.8529, 0.5938], ["O", 0.1093, 0.0485, 0.2241], ["Sc", 0.4791, 0.869, 0.3576], ["O", 0.5831, 0.7746, 0.2199], ["O", 0.6733, 0.0258, 0.158], ["O", 0.1236, 0.8152, 0.3355], ["O", 0.1029, 0.4806, 0.0199], ["O", 0.4215, 0.2332, 0.5446], ["O", 0.5845, 0.2521, 0.0885], ["O", 0.6876, 0.2231, 0.6063], ["Hf", 0.9049, 0.558, 0.707], ["O", 0.4192, 0.9845, 0.5095], ["O", 0.3057, 0.5015, 0.5194], ["Hf", 0.1526, 0.6458, 0.936], ["O", 0.1331, 0.0612, 0.7508], ["O", 0.0022, 0.6911, 0.8237], ["Sc", 0.9707, 0.3511, 0.0543], ["O", 0.7845, 0.358, 0.0735], ["O", 0.041, 0.5678, 0.5666], ["Sc", 0.8247, 0.8182, 0.8652], ["O", 0.8804, 0.1393, 0.1429]]}, "structure_after_r2scan": {"lattice_angstrom": [[10.841, 0.125, 0.178], [0.125, 10.632, 0.265], [0.178, 0.265, 10.733]], "sites_fractional": [["Hf", 0.0705, 0.8886, 0.7596], ["O", 0.7186, 0.1767, 0.3702], ["O", 0.8972, 0.876, 0.1958], ["O", 0.5417, 0.5437, 0.9881], ["Hf", 0.0258, 0.0575, 0.0379], ["Sc", 0.0437, 0.2227, 0.7757], ["Sc", 0.9675, 0.5055, 0.4288], ["Hf", 0.7729, 0.0936, 0.7441], ["O", 0.2377, 0.8133, 0.8348], ["O", 0.6797, 0.2273, 0.8452], ["O", 0.5036, 0.259, 0.2981], ["Hf", 0.3634, 0.9412, 0.9147], ["O", 0.911, 0.1866, 0.6511], ["O", 0.6424, 0.6943, 0.5121], ["O", 0.2614, 0.3018, 0.3141], ["Sc", 0.2529, 0.6521, 0.3888], ["Hf", 0.7431, 0.8373, 0.5752], ["O", 0.794, 0.7133, 0.7156], ["Hf", 0.4076, 0.4592, 0.9116], ["Sc", 0.485, 0.6014, 0.5984], ["O", 0.3476, 0.3257, 0.0524], ["O", 0.7042, 0.7352, 0.9926], ["O", 0.8884, 0.9284, 0.7129], ["O", 0.2213, 0.9901, 0.0198], ["Sc", 0.0565, 0.9359, 0.4523], ["Hf", 0.7323, 0.541, 0.0218], ["O", 0.3837, 0.0039, 0.2385], ["O", 0.6458, 0.9419, 0.4091], ["Sc", 0.6763, 0.3748, 0.7259], ["Hf", 0.2162, 0.4403, 0.1714], ["Hf", 0.2337, 0.898, 0.1918], ["O", 0.5554, 0.4789, 0.4499], ["O", 0.1077, 0.5582, 0.2946], ["O", 0.1375, 0.7571, 0.0949], ["Hf", 0.8395, 0.2607, 0.4866], ["Hf", 0.4064, 0.3737, 0.4159], ["O", 0.4454, 0.8044, 0.0262], ["Hf", 0.687, 0.5945, 0.3597], ["O", 0.067, 0.3203, 0.1828], ["O", 0.4635, 0.7289, 0.7191], ["Hf", 0.099, 0.2027, 0.3321], ["O", 0.6569, 0.9862, 0.6468], ["O", 0.3848, 0.7359, 0.4875], ["O", 0.349, 0.7568, 0.2549], ["O", 0.4793, 0.0541, 0.9981], ["Sc", 0.6118, 0.8885, 0.0568], ["Sc", 0.1815, 0.4643, 0.6696], ["O", 0.8235, 0.4456, 0.6005], ["O", 0.7232, 0.9779, 0.9173], ["O", 0.7947, 0.4165, 0.3621], ["O", 0.9384, 0.1083, 0.3954], ["O", 0.2658, 0.5377, 0.8138], ["Sc", 0.3487, 0.8422, 0.6401], ["O", 0.1767, 0.086, 0.4695], ["Sc", 0.6787, 0.3251, 0.2413], ["Hf", 0.4412, 0.1744, 0.1412], ["O", 0.0209, 0.4161, 0.7992], ["O", 0.9885, 0.9085, 0.9379], ["O", 0.8903, 0.6108, 0.0875], ["O", 0.0178, 0.3265, 0.4491], ["O", 0.7737, 0.487, 0.8484], ["O", 0.3168, 0.5781, 0.0429], ["O", 0.0953, 0.2153, 0.9616], ["O", 0.8962, 0.1448, 0.8959], ["O", 0.3768, 0.0101, 0.7403], ["Hf", 0.7376, 0.1513, 0.0168], ["O", 0.6287, 0.5155, 0.1973], ["Hf", 0.2842, 0.1212, 0.6113], ["Hf", 0.4664, 0.6384, 0.1465], ["O", 0.2039, 0.2816, 0.6721], ["Hf", 0.803, 0.0048, 0.2999], ["O", 0.5064, 0.4492, 0.746], ["Hf", 0.9801, 0.7113, 0.2046], ["O", 0.8765, 0.8851, 0.4551], ["O", 0.8653, 0.651, 0.3533], ["O", 0.3633, 0.5197, 0.273], ["Sc", 0.5744, 0.1014, 0.5053], ["O", 0.1503, 0.8492, 0.5939], ["O", 0.1086, 0.0429, 0.2231], ["Sc", 0.4749, 0.869, 0.3652], ["O", 0.5891, 0.7425, 0.2502], ["O", 0.666, 0.0234, 0.163], ["O", 0.1265, 0.8074, 0.337], ["O", 0.1052, 0.4984, 0.0267], ["O", 0.4249, 0.231, 0.545], ["O", 0.596, 0.257, 0.0846], ["O", 0.6847, 0.2253, 0.6047], ["Hf", 0.9075, 0.5558, 0.7222], ["O", 0.4174, 0.9835, 0.5092], ["O", 0.3074, 0.5035, 0.5262], ["Hf", 0.1657, 0.6566, 0.937], ["O", 0.1365, 0.0581, 0.7425], ["O", 0.0123, 0.6921, 0.8269], ["Sc", 0.9866, 0.362, 0.0171], ["O", 0.8019, 0.3588, 0.0764], ["O", 0.0455, 0.5692, 0.5806], ["Sc", 0.8337, 0.8149, 0.8797], ["O", 0.8786, 0.1232, 0.1414]]}, "run_times": ["r²SCAN and HSE06 on the channel's crystal in our DFT code (8 atoms): 8 s on 16 vCPUs (Intel Xeon).", "melt, quench and vibrations of the glass with PET-MAD, 6 runs (98 atoms): 1,134 to 1,281 s each on 4 vCPUs (Intel Xeon).", "r²SCAN relaxation of the glass in our DFT code, 6 runs (98 atoms): 154 to 332 s each on 16 vCPUs (AMD EPYC, Intel Xeon).", "levels of the glass in our DFT code, once with HSE06 and twice with dielectric-dependent PBE0, 6 runs (98 atoms): 350 to 711 s each on 16 vCPUs (AMD EPYC, Intel Xeon).", "melt and quench of the insulator on the channel with PET-MAD, 10 runs (278 atoms): 705 to 1,762 s each on 16 vCPUs (AMD EPYC, Intel Xeon).", "r²SCAN relaxation of the stack in our DFT code, 10 runs (374 atoms): 239 to 683 s each on 16 vCPUs (Intel Xeon)."]}